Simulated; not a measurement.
{"material": "amorphous Bi₅₅Te₄₅ oxide", "nominal_atomic_percent": {"Bi": 20.18, "O": 63.3, "Te": 16.51}, "how_its_cells_were_made": "The learned potential PET-MAD-S 1.6 cooled 6 melts of about 99 atoms (starting temperature 3700 to 4300 K) at 82 to 96 K/ps, with its pressure corrected to DFT's, to 45% of their starting temperature, and then to 300 K in a few ps. VASP, in r²SCAN+rVV10 without spin, then relaxed each glass's atoms and volume at 0 K. Springs kept the hot anions from pairing. So fast a quench leaves more disorder than a real glass has, and the composition may really crystallise or unmix.", "cells": 6, "density": {"method": "The volume that VASP's r²SCAN+rVV10 gave after the learned potential's quench.", "known_error": "It was 4% from the measured density (root mean square) in 45 oxide glasses and dense films.", "g_per_cm3": 7.26}, "thermal_conductivity": {"method": "Calculated by the harmonic theory of Allen and Feldman, in r²SCAN+rVV10 without spin, by our plane-wave PAW DFT code. That relaxed each cell's atoms again at its volume, to 0.003 eV/Å, and found its force constants by perturbation theory, at 500 eV and Γ. They were interpolated to 4×4×4 wavevectors, with the long-ranged forces of the Born charges. A mode's diffusivity sums its couplings to the others by the heat flux, and we gave that sum's delta function a Gaussian's standard deviation of 0.76 to 0.84 meV, which is four spacings of the lower half of the modes. The modes have Bose–Einstein statistics, and the structure is frozen at every temperature. Anharmonicity, the long free paths of sound waves, any electrons' heat and a film's interfaces are left out.", "known_error": "It usually reads low, and it failed its check on films. For about 55 bulk oxide glasses at room temperature, it gave a median 0.8 of the measured value, and 0.65 to 1.1 for eight in ten. About a quarter of those were measured as diffusivities, which we multiplied by our own heat capacities. For 19 oxide and nitride films the median was 0.8 too, but that range was 0.5 to 1.6, and it predicted the changes between one laboratory's films no better than assuming none. In–Zn and In–Ga–Zn oxides read 0.45 to 0.75, and no oxide of Hf or Zr could be checked. Other temperatures are nearly unchecked, and the cold values can be much lower still, as Si₃N₄'s was at 100 K.", "numerical_tests": "In tests on three to fourteen oxide cells each, other k-points, a higher cutoff or HSE06 moved the value at 300 K by under 2%. Twice the atoms moved Al₂O₃'s by 2%, and SiO₂'s by −1 ± 8%. VASP's force constants, with our own sum, agreed within 3% in two cells.", "at_300_k_w_per_m_k": 0.477, "its_standard_error_over_the_cells": 0.01, "by_cell_at_300_k_w_per_m_k": {"1": 0.455, "2": 0.468, "3": 0.45, "4": 0.472, "5": 0.474, "6": 0.544}, "thermal_diffusivity_at_300_k_mm2_per_s": 0.237, "by_temperature_w_per_m_k": {"100 K": 0.279, "150 K": 0.357, "200 K": 0.412, "250 K": 0.45, "300 K": 0.477, "400 K": 0.51, "500 K": 0.529, "600 K": 0.54}}, "minimum_thermal_conductivity": {"method": "Cahill and Pohl's formula, for comparison, with the speeds of sound from Voigt's averages of VASP's r²SCAN+rVV10 elastic constants. For those a learned potential proposed how the ions follow a strain.", "known_error": "For about 75 oxides and nitrides, the value at 300 K was a median 1.0 times the measured one, and 0.7 to 1.6 for eight in ten. Such cells' Young's moduli average about a fifth under the measured ones, so the speeds are probably a tenth low.", "longitudinal_and_transverse_speeds_km_per_s": [2.86, 1.56], "at_300_k_w_per_m_k": 0.49, "at_high_temperature_w_per_m_k": 0.51}, "thermodynamics": {"method": "Our harmonic sums over the same r²SCAN+rVV10 modes of our DFT code, at constant volume.", "known_error": "They weren't checked against measurements. They leave out anharmonicity, expansion, the glass transition and the configurational entropy.", "heat_capacity_j_per_g_k": {"100 K": 0.152, "150 K": 0.2, "200 K": 0.235, "250 K": 0.26, "300 K": 0.278, "400 K": 0.3, "500 K": 0.313, "600 K": 0.32}, "vibrational_entropy_at_300_k_j_per_k_and_mole_of_atoms": 27.6, "zero_point_energy_mev_per_atom": 54.3}, "vibrations": {"method": "Our sums over the same harmonic r²SCAN+rVV10 modes and Allen–Feldman diffusivities of our DFT code, with the cells pooled. A participation ratio is 1 where all atoms share a mode's energy equally.", "known_error": "They weren't checked against measurements. In four cells of various glasses, VASP's wavenumbers agreed within about 5 cm⁻¹ (root mean square). So small a cell describes the lowest band poorly, and overstates a localised mode's participation ratio.", "columns": ["per cent of the modes", "their mean diffusivity in mm²/s", "per cent of the conductivity at 300 K", "their mean participation ratio at Γ", "per cent of the infrared intensity at Γ, by the Born charges of every cell"], "by_wavenumber_per_cm": {"0 to 50": [7.5, 0.392, 15.2, 0.25, 1.0], "50 to 100": [14.4, 0.242, 17.9, 0.28, 3.9], "100 to 150": [12.7, 0.211, 13.4, 0.35, 5.7], "150 to 200": [9.9, 0.207, 10.0, 0.36, 5.9], "200 to 250": [7.3, 0.218, 7.5, 0.31, 8.0], "250 to 300": [6.9, 0.223, 6.8, 0.28, 10.5], "300 to 350": [6.4, 0.244, 6.6, 0.29, 11.7], "350 to 400": [6.3, 0.266, 6.7, 0.23, 8.3], "400 to 450": [5.0, 0.217, 4.1, 0.19, 5.4], "450 to 500": [3.7, 0.204, 2.6, 0.15, 5.4], "500 to 550": [3.0, 0.209, 1.9, 0.13, 7.1], "550 to 600": [3.5, 0.182, 1.8, 0.12, 6.8], "600 to 650": [4.2, 0.209, 2.3, 0.14, 9.3], "650 to 700": [3.8, 0.222, 1.9, 0.16, 6.0], "700 to 750": [3.6, 0.142, 1.1, 0.11, 3.7], "750 to 800": [1.7, 0.067, 0.2, 0.06, 1.3]}}, "dielectric_response": {"method": "Perturbation theory in r²SCAN+rVV10 by our DFT code, on a shifted 2×2×2 mesh, with the ions' part from the harmonic modes at Γ. One soft mode can dominate that part in a cell, so these are medians over every cell.", "known_error": "These weren't themselves checked against measurements. In 356 oxide cells both constants were a median 2% above those of a method in VASP, whose static constant erred by about 25% against measured oxides. That one was 1.6 to 1.8 times too high for five of nine films with much La or Zr, and only 0.4 to 0.6 of the four highest measured constants, those of Nb₂O₅, SrTa₂O₆, LaLuO₃ and a bismuth borate.", "electronic_dielectric_constant": 4.93, "static_dielectric_constant": 28.6, "mean_born_charges_e": {"Bi": 4.27, "O": -2.37, "Te": 3.88}}, "run_times": ["r²SCAN+rVV10 relaxation, perturbation theory with a field and Allen–Feldman sums in our DFT code, 6 runs (98 to 101 atoms): 699 to 877 s each on 16 vCPUs (AMD EPYC, Intel Xeon)."]}